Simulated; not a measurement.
{"formula": "Na2S", "space_group": "Fm-3m", "property": "point defect", "of": {"defect": "Br on S's site"}, "method": {"name": "r²SCAN supercell at one k-point, searched from several starting structures in PBEsol, corrected for its size, and set against HSE06's band edges", "program": "VASP 6.6.1, with our DFT code for the band edges and the permittivity, and pydefect 0.10.1 for the correction"}, "notes": ["Charges from +1 to −1 were calculated, in a supercell of 48 atoms whose images lie 11.3 Å apart. There, at one mean-value k-point, away from Γ, VASP relaxed nine defect structures with PBEsol, and then, with r²SCAN, the best at each charge that the defect held. A relaxation stops, often at its first step in the second functional, once it is predicted to gain under 4 meV more in the first or 8 meV in the second, and that gain is counted. One that runs out of steps may have up to 50 meV left. The size correction (after Kumagai and Oba) uses a static permittivity of 6.2.", "The remaining notes are on the crystal's structure and ground state.", "The gap in r²SCAN is typically 20 to 30% too narrow, by our tests."], "caution": "Some of these results are doubtful; see the notes after them.", "structure": {"cell": {"a": 6.509}, "sites": [["Na", "8c", 0.25, 0.25, 0.25], ["S", "4a", 0, 0, 0]], "relaxed_in": "r²SCAN", "starting_structure": "a measured one from the Crystallography Open Database"}, "values": {"host_band_gap_eV": 3.53, "stable_charges": [1, 0], "transition_levels": [{"charges": "+1/0", "above_valence_band_eV": 3.42, "below_conduction_band_eV": 0.11, "kind": "shallow donor"}], "formation_energy_with_fermi_level_at_valence_band_top_eV": {"+1": -2.49, "0": 0.93}, "formation_energy_with_fermi_level_in_mid_gap_eV": -0.73, "growth_for_these_energies": {"favours_the_defect": "most", "chemical_potentials_from_elements_at_0_K_eV": {"Br": -3.61, "S": -3.82}, "in_equilibrium_with": ["elemental Na", "solid NaBr from the Materials Project"]}}, "ground_state": {"method": "r²SCAN", "program": "our DFT code", "energy_above_hull_meV_per_atom": 0, "magnetic_order": "none"}, "notes_on_the_results": {"notes": ["Aligned by the mean electrostatic potential, HSE06's valence-band top lies 0.42 eV below r²SCAN's, and its conduction-band bottom level with r²SCAN's, whose gap is 3.11 eV with the supercell's settings. Unless it is said below, a deep level stays put while those edges move, so its depth changes by that edge's shift.", "The level (+1/0) is shallow: no deeper state of its electron was found by a search that began in PBEsol, and a hydrogen-like model with a calculated band mass of 0.32 free-electron masses binds it by roughly 0.11 eV.", "At a charge of +1, it has 8 Na at 3.03 Å, where S had 8 Na at 2.82 Å.", "At a charge of −1 the extra electrons spread widely from each of the search's usual starting structures that settled in PBEsol, whose conduction band lies too low. So three distorted starting structures were relaxed again at a k-point where that band lies 0.99 eV higher. None gave a settled structure with those electrons localised in the gap. A DX centre isn't ruled out.", "Br₂ is taken as no richer than at 1000 K and 1 bar, and all else is at 0 K. With the Fermi level less than 2.49 eV above the valence-band top its energy is below zero, so it would form until it had pushed the Fermi level back.", "Only the nearest neighbours are listed, so longer bonds may be left out. HSE06 often makes so wide a gap too narrow, by a few tenths of an eV or, in the widest, by over 2 eV, so levels may lie further from one edge or both than is given, and one just inside the true gap may be missed. The edges' error also passes into the formation energies of charged states, and of those with a shallow or localised carrier.", "The remaining notes are on the crystal's structure and ground state.", "Learned potentials relaxed some other structures of this formula and put them higher, and DFT didn't calculate them, so one may still be lower."], "on_the_method": {"known_error": "Twenty donors' levels were 0.15 eV from measured ones on average, but the seven deeper than 0.1 eV were 0.4 off and the worst 1.4; formation energies were 0.5 eV off for Schottky and Frenkel pairs, nearly all in halides, and a like calculation of neutral oxygen vacancies was 0.8 eV off."}}, "run_times": {"this_property": ["Our DFT code, r²SCAN single point (3 atoms, 5×5×5 k-mesh): 5 s on 4 vCPUs (AMD EPYC).", "Our DFT code, HSE06 single point with band energies (3 atoms, 4×4×4 k-mesh, bands at 1 k-point): 8 s on 16 vCPUs (AMD EPYC).", "Our DFT code, r²SCAN single point with band energies (3 atoms, 7×7×7 k-mesh, bands at 4 k-points): 5 s on 4 vCPUs (AMD EPYC).", "Our DFT code, r²SCAN DFPT Γ-point phonons, permittivity and Born charges with their ground state (3 atoms, 5×5×5 k-mesh, further k-points of its own for the field's response): 16 s on 4 vCPUs (Intel Xeon).", "pydefect, finite-size charge corrections, 8 runs: 3 to 4 s each on 4 vCPUs (Intel Xeon), summing to 30 s.", "Its runs, timed or not, include those on the perfect crystal, and any on an element, but not those behind its hull of competing phases."]}}